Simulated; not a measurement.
{"material": "amorphous GeO₂", "defect": "Ru in place of Ge", "method": "These results are calculated by density functional theory, in the hybrid HSE06 unless a key names another functional. The film is modelled by 6 periodic cells, with no surface, which were chosen from 11 for a low energy and a wide gap. First the learned potential PET-MAD-S 1.6 quenched them from the melt at about 60 K/ps, with springs to keep hot anions from pairing. r²SCAN then aged each by keeping whichever of over 100 local disturbances lowered it, and r²SCAN+rVV10 relaxed it to zero stress. Plain r²SCAN then relaxed its atoms once more. Each site is a random Ge atom of a cell. The film only relaxes about the defect, and isn't melted or annealed with it, so an impurity that was there during growth may be bonded otherwise. Our plane-wave PAW DFT code relaxed each charge at fixed volume and spin, first in r²SCAN (500 eV) from distorted starts and from the neighbouring charges' structures, and then in HSE06 (450 eV) from the best of those, at the k-point (¼, ¼, ¼), with Γ too for the band edges. Spin–orbit coupling and zero-point motion are left out. Charged cells have Kumagai and Oba's correction, and vertical levels that of Gake et al., both in our own code, with the film's dielectric constants from perturbation theory in r²SCAN, at Γ in one to three of its cells.", "known_error": "In our tests, mostly on vacancies, H and main-group guests in oxides and nitrides, a site's thermodynamic level in HSE06 moved by 0.05 eV in VASP at the same structures (root mean square), by 0.2 in a cell four times as large, and by 0.2 with 60% more starts, which moved a mean of six sites by 0.1. Most hardly moved, and a few by 1 eV or more. Those starts moved HSE06's vertical levels by 0.4 eV, and formation energies in both HSE06 and r²SCAN by 0.2, apart from two sites in Si₃N₄. Where we compared them, HSE06's gaps of such cells lay from about 1.5 eV under measured ones (SiO₂ and AlN) to about 1 over (Nb₂O₅), so whether a level near an edge is in a real film's gap isn't settled.", "check_against_measurements": "In HSE06, eleven vertical levels in amorphous oxides were 0.9 eV from measured absorption, photoemission and detrapping energies (root mean square), which misses our bar of 0.6, though an absorption also has the attraction that these leave out. The error in a change was 1.2 eV, against 2.1 for predicting none. HSE06's thermodynamic levels in two silicate glasses failed against redox potentials in melts: under 80% of pairs were in order, and changes were worse than predicting none. A melt compensates each charge and these cells don't, and the errors follow the defect's charge, by about 1 eV for each unit.", "definitions": "A level is the Fermi level at which two relaxed charges are equal in energy, whatever barrier lies between them. A vertical level keeps the atoms of its first charge, and has no attraction between electron and hole. Each method's edges are its own highest filled and lowest empty levels of the same cell with nothing added. They can be tail states, and they and the film's own traps can lie on the miscoordinated atoms that a fast quench leaves. U is the level at which a charge gains an electron less that at which it loses one. It is given only at sites where every carrier is on or beside the defect, and the spin on the Ru changes in both steps with no bond between anions made or broken, so its mean needn't be the difference of the mean levels. A carrier counts as spread if under about half of it lies in a sphere of 15 atoms' volume. So small a cell can't hold a shallow, hydrogen-like state. A state with no unpaired electron is spin-restricted. Each method has its own state of each charge, which is the lowest that it found, except that one with a spread carrier has to be 0.7 eV lower to count, and one with a carrier trapped elsewhere 0.5 eV. Charges that weren't tried can be lower, as the film itself can trap further carriers. A bond is any contact within 0.45 Å of the covalent radii's sum that no third atom bridges at over 80°. Formation energies have the Fermi level at the method's own valence edge, and exchange atoms with hcp Ru and Ge. They leave out what the glass itself gained, where undoing the defect shows a gain. If the Ru held all the change, its formal valence would be the charge plus 4. An atom's spin or share is that in its Voronoi cell.", "charges_tried": ["+2", "+1", "0", "−1", "−2"], "site": "6 of 6", "place_angstrom": [0.73, 9.36, 10.86], "bonds_of_the_Ge_that_was_there_in_r2scan": "O at 1.74, O at 1.74, O at 1.75, O at 1.75 Å", "the_host_cells_atoms_by_number_of_bonds_in_r2scan": {"Ge": {"4": 36}, "O": {"2": 72}}, "structure_before_relaxing_made_from_the_r2scan_host": {"lattice_angstrom": [[12.216, -0.336, -0.375], [-0.352, 12.298, 0.174], [-0.378, 0.186, 11.481]], "positions_angstrom": {"Ge1": [4.86, 0.44, 0.19], "Ge2": [6.83, 8.52, 10.1], "Ge3": [-0.54, 3.35, 10.43], "Ge4": [4.32, 2.21, 8.97], "Ge5": [9.07, 8.0, 1.31], "Ge6": [1.39, 0.42, 5.83], "Ge7": [5.92, 10.61, 8.27], "Ge8": [1.84, 3.31, 5.37], "Ge9": [2.24, 6.26, 4.77], "Ge10": [1.4, 2.48, 8.1], "Ge11": [11.34, 9.26, 7.46], "Ge12": [0.03, 0.58, 3.05], "Ge13": [2.13, 7.08, 8.0], "Ge14": [7.05, 9.04, 5.98], "Ge15": [1.27, 8.75, 3.51], "Ge16": [6.58, 1.39, 7.22], "Ge17": [6.08, 2.75, 1.65], "Ge18": [10.29, 5.98, 3.48], "Ge19": [3.29, 4.46, 1.14], "Ge20": [4.14, 5.23, 9.86], "Ge21": [1.81, 9.72, 6.42], "Ge22": [4.03, 10.02, 10.54], "Ge23": [-0.35, 6.58, 10.3], "Ge24": [3.63, 7.49, 2.4], "Ge25": [1.88, 1.79, 1.03], "Ge26": [6.91, 4.95, 11.27], "Ge27": [7.38, 5.02, 2.96], "Ge28": [11.21, 3.07, 3.67], "Ge29": [9.01, 1.97, 5.55], "Ge30": [6.43, 7.96, 3.19], "Ge31": [9.42, 6.96, 6.29], "Ge32": [11.46, 10.01, 1.29], "Ge33": [9.22, 1.82, 8.48], "Ge34": [9.28, 11.52, 6.87], "Ge35": [8.71, 6.24, 9.04], "O36": [11.63, 1.87, 2.5], "O37": [2.03, 3.4, 1.7], "O38": [2.29, 3.55, 7.04], "O39": [2.88, 4.55, 10.86], "O40": [0.54, 10.41, 0.48], "O41": [0.18, 3.42, 8.85], "O42": [-0.02, 9.72, 9.33], "O43": [9.75, 2.62, 7.01], "O44": [10.88, 11.55, 1.84], "O45": [1.59, 0.6, 2.27], "O46": [3.52, 6.52, 8.88], "O47": [2.37, 8.69, 2.14], "O48": [0.56, 1.89, -0.12], "O49": [5.15, 1.23, 10.16], "O50": [9.58, 0.33, 5.34], "O51": [1.99, 6.26, 6.47], "O52": [7.41, 7.42, 8.84], "O53": [8.11, 7.6, -0.08], "O54": [2.33, 1.67, 4.97], "O55": [-0.35, 4.98, 11.04], "O56": [7.47, 2.04, 8.59], "O57": [10.27, 6.95, 2.03], "O58": [6.99, 3.31, 3.04], "O59": [6.51, 3.29, 11.62], "O60": [4.78, 3.91, 1.82], "O61": [9.41, 0.08, 8.22], "O62": [2.63, 1.84, 9.15], "O63": [5.15, 8.23, 2.01], "O64": [6.4, 11.95, 7.29], "O65": [4.89, 1.72, 7.39], "O66": [8.73, 5.37, 3.98], "O67": [9.08, 5.65, 7.42], "O68": [2.01, 11.43, 6.69], "O69": [8.31, 10.18, 6.35], "O70": [6.22, 6.23, 3.46], "O71": [10.04, 9.28, 0.63], "O72": [10.02, 8.15, 7.45], "O73": [4.78, 3.89, 8.95], "O74": [5.81, 9.23, 7.19], "O75": [5.75, 1.04, 1.59], "O76": [2.24, 9.49, 4.76], "O77": [9.56, 2.81, 4.15], "O78": [-0.15, 12.2, 4.83], "O79": [3.34, 1.26, 0.28], "O80": [10.88, 10.87, 7.05], "O81": [10.2, 6.75, 9.81], "O82": [3.65, 7.04, 4.11], "O83": [11.3, 4.65, 2.97], "O84": [0.3, 7.75, 11.42], "O85": [0.6, 6.76, 8.8], "O86": [2.43, 4.57, 4.33], "O87": [7.99, 8.47, 2.6], "O88": [8.1, 4.91, 10.01], "O89": [4.17, 11.19, 11.86], "O90": [10.01, 2.49, 9.87], "O91": [5.13, 8.65, 10.6], "O92": [2.62, 8.74, 7.64], "O93": [0.89, 7.09, 3.99], "O94": [7.26, 2.0, 5.72], "O95": [0.08, 3.34, 5.4], "O96": [2.45, 9.33, 10.61], "O97": [4.36, 10.87, 9.03], "O98": [10.63, 6.73, 5.05], "O99": [-0.19, 9.58, 3.14], "O100": [7.88, 5.41, 1.32], "O101": [7.87, 7.52, 5.71], "O102": [6.14, 9.1, 4.48], "O103": [7.12, 10.16, 9.5], "O104": [0.17, 9.12, 6.52], "O105": [5.48, 5.87, 10.8], "O106": [0.64, 1.18, 7.22], "O107": [3.06, 6.14, 1.46], "Ru108": [0.73, 9.36, 10.86]}}, "gap_in_hse06_ev": 5.16, "gap_in_r2scan_ev": 3.88, "levels": [{"charges": "+2/+1", "above_valence_edge_in_hse06_ev": 0.8, "below_conduction_edge_in_hse06_ev": 4.36, "above_valence_edge_in_r2scan_ev": 0.29}, {"charges": "+1/0", "above_valence_edge_in_hse06_ev": 2.26, "below_conduction_edge_in_hse06_ev": 2.9, "above_valence_edge_in_r2scan_ev": 1.66}, {"charges": "0/−1", "above_valence_edge_in_hse06_ev": 3.68, "below_conduction_edge_in_hse06_ev": 1.48, "above_valence_edge_in_r2scan_ev": 2.9}, {"charges": "−1/−2", "above_valence_edge_in_hse06_ev": 5.64, "below_conduction_edge_in_hse06_ev": -0.48, "above_valence_edge_in_r2scan_ev": 4.5, "notes_on_hse06": ["Here it lies above the conduction edge, so charge −2 is at best metastable."]}], "vertical_levels": [{"from_charge": "+2", "to_charge": "+1", "above_valence_edge_in_hse06_ev": 1.79, "below_conduction_edge_in_hse06_ev": 3.37}, {"from_charge": "+1", "to_charge": "+2", "above_valence_edge_in_hse06_ev": -0.2, "below_conduction_edge_in_hse06_ev": 5.36, "notes_on_hse06": ["Here it lies within the valence band."]}, {"from_charge": "+1", "to_charge": "0", "above_valence_edge_in_hse06_ev": 3.31, "below_conduction_edge_in_hse06_ev": 1.84}, {"from_charge": "0", "to_charge": "+1", "above_valence_edge_in_hse06_ev": 1.25, "below_conduction_edge_in_hse06_ev": 3.91}, {"from_charge": "0", "to_charge": "−1", "above_valence_edge_in_hse06_ev": 5.56, "below_conduction_edge_in_hse06_ev": -0.41, "notes_on_hse06": ["Here it lies within the conduction band."]}, {"from_charge": "−1", "to_charge": "0", "above_valence_edge_in_hse06_ev": 2.34, "below_conduction_edge_in_hse06_ev": 2.81}, {"from_charge": "−1", "to_charge": "−2", "above_valence_edge_in_hse06_ev": 6.44, "below_conduction_edge_in_hse06_ev": -1.28, "notes_on_hse06": ["Here it lies within the conduction band."]}, {"from_charge": "−2", "to_charge": "−1", "above_valence_edge_in_hse06_ev": 4.75, "below_conduction_edge_in_hse06_ev": 0.41}], "u_by_charge_in_hse06_ev": {"+1": 1.46, "0": 1.42, "−1": 1.96}, "states_in_hse06": [{"charge": "+2", "unpaired_electrons": 2, "carriers": "on or beside the defect", "lowest_of_the_charges_tried_at_fermi_levels": "below 0.80 eV", "formation_energy_in_r2scan_ev": 2.16, "correction_included_in_hse06_ev": 1.25, "bonds_of_the_added_Ru": "O at 1.75, O at 1.76, O at 1.77, O at 1.81, O at 2.40 Å", "atoms_with_most_spin": [{"atom": "Ru108", "spin": 1.12}, {"atom": "O42", "spin": 0.36, "from_the_added_atom_angstrom": 1.8, "bonds": "Ru at 1.81, Ge at 1.88 Å"}, {"atom": "O96", "spin": 0.17, "from_the_added_atom_angstrom": 1.8, "bonds": "Ru at 1.76, Ge at 1.86 Å"}, {"atom": "O40", "spin": 0.16, "from_the_added_atom_angstrom": 1.8, "bonds": "Ru at 1.77, Ge at 1.86 Å"}], "other_minima": [{"uncorrected_energy_over_this_in_hse06_ev": 0.45, "unpaired_electrons": 0}], "unpaired_electrons_tried_in_either_method": [0, 2], "starts": {"HSE06": 2, "r²SCAN": 16}, "largest_force_ev_per_angstrom": 0.013, "relaxed_positions_of_atoms_that_moved_over_0.15_angstrom": {"Ge6": [1.55, 0.44, 5.75], "Ge9": [2.12, 6.25, 4.65], "Ge13": [2.23, 7.06, 7.87], "Ge15": [1.14, 8.73, 3.43], "Ge19": [3.32, 4.47, 0.95], "Ge20": [4.26, 5.25, 9.71], "Ge22": [4.32, 10.06, 10.64], "Ge23": [-0.31, 6.39, 10.13], "Ge24": [3.48, 7.48, 2.25], "Ge25": [1.9, 1.62, 0.91], "Ge30": [6.28, 8.04, 3.18], "Ge32": [11.18, 10.07, 1.45], "Ge34": [9.27, 11.51, 7.06], "O37": [2.24, 3.23, 1.5], "O39": [2.94, 4.63, 10.69], "O40": [0.28, 10.32, 0.51], "O41": [0.08, 3.27, 8.77], "O42": [0.18, 9.49, 9.54], "O44": [10.77, 11.66, 1.93], "O46": [3.64, 6.52, 8.71], "O47": [2.12, 8.66, 1.92], "O50": [9.68, 0.27, 5.51], "O51": [1.91, 6.31, 6.35], "O53": [8.25, 7.5, -0.21], "O55": [-0.24, 4.87, 10.94], "O58": [6.87, 3.41, 3.11], "O60": [4.86, 4.13, 1.63], "O61": [9.27, 0.11, 8.35], "O62": [2.64, 2.02, 9.21], "O63": [4.97, 8.32, 2.01], "O68": [2.23, 11.44, 6.48], "O69": [8.38, 10.13, 6.48], "O71": [9.86, 9.32, 0.7], "O72": [10.16, 8.08, 7.52], "O73": [4.87, 3.89, 8.84], "O75": [5.5, 1.2, 1.63], "O76": [2.15, 9.44, 4.65], "O79": [3.13, 0.66, 0.16], "O80": [10.83, 10.88, 7.59], "O82": [3.47, 7.1, 3.95], "O84": [0.36, 7.59, 11.41], "O87": [7.79, 8.5, 2.45], "O89": [4.46, 11.21, 11.92], "O93": [0.77, 7.07, 3.86], "O96": [2.58, 9.43, 10.81], "O104": [0.19, 9.36, 6.61], "O105": [5.58, 5.86, 10.68], "O106": [0.84, 1.08, 7.21], "O107": [2.93, 6.13, 1.32], "Ru108": [0.87, 9.25, 11.2]}}, {"charge": "+1", "unpaired_electrons": 1, "carriers": "on or beside the defect", "lowest_of_the_charges_tried_at_fermi_levels": "above 0.80 eV and below 2.26 eV", "formation_energy_in_r2scan_ev": 2.45, "correction_included_in_hse06_ev": 0.37, "bonds_of_the_added_Ru": "O at 1.78, O at 1.79, O at 1.80, O at 1.90, O at 2.35 Å", "atoms_with_most_spin": [{"atom": "Ru108", "spin": 0.64}, {"atom": "O40", "spin": 0.13, "from_the_added_atom_angstrom": 1.8, "bonds": "Ru at 1.78, Ge at 1.81 Å"}, {"atom": "O42", "spin": 0.11, "from_the_added_atom_angstrom": 1.9, "bonds": "Ge at 1.76, Ru at 1.90 Å"}], "other_minima": [{"uncorrected_energy_over_this_in_hse06_ev": 0.22, "unpaired_electrons": 3}], "unpaired_electrons_tried_in_either_method": [1, 3], "starts": {"HSE06": 4, "r²SCAN": 16}, "largest_force_ev_per_angstrom": 0.014, "relaxed_positions_of_atoms_that_moved_over_0.15_angstrom": {"Ge6": [1.55, 0.45, 5.74], "Ge9": [2.11, 6.27, 4.66], "Ge11": [11.43, 9.26, 7.7], "Ge15": [1.1, 8.74, 3.44], "Ge19": [3.31, 4.48, 0.96], "Ge20": [4.24, 5.27, 9.71], "Ge22": [4.25, 10.0, 10.65], "Ge23": [-0.29, 6.47, 10.18], "Ge24": [3.46, 7.5, 2.25], "Ge25": [1.89, 1.65, 0.9], "Ge30": [6.25, 8.0, 3.2], "Ge32": [11.18, 10.09, 1.42], "Ge34": [9.29, 11.49, 7.06], "O37": [2.23, 3.24, 1.51], "O39": [2.93, 4.64, 10.7], "O40": [0.19, 10.32, 0.47], "O41": [0.06, 3.26, 8.76], "O42": [0.26, 9.47, 9.49], "O44": [10.76, 11.67, 1.92], "O46": [3.63, 6.54, 8.71], "O47": [2.11, 8.69, 1.94], "O50": [9.71, 0.26, 5.51], "O53": [8.25, 7.51, -0.19], "O55": [-0.28, 4.9, 10.93], "O60": [4.86, 4.11, 1.61], "O61": [9.22, 0.12, 8.31], "O62": [2.64, 2.02, 9.19], "O63": [4.97, 8.31, 2.02], "O68": [2.23, 11.45, 6.47], "O71": [9.78, 9.38, 0.76], "O75": [5.51, 1.18, 1.6], "O76": [2.11, 9.45, 4.66], "O79": [3.12, 0.7, 0.14], "O80": [10.81, 10.87, 7.63], "O82": [3.47, 7.12, 3.96], "O84": [0.38, 7.55, 11.47], "O87": [7.77, 8.47, 2.5], "O89": [4.42, 11.2, 11.9], "O91": [5.27, 8.59, 10.67], "O93": [0.76, 7.08, 3.87], "O94": [7.27, 1.85, 5.68], "O96": [2.63, 9.27, 10.81], "O99": [-0.34, 9.62, 3.17], "O104": [0.14, 9.4, 6.62], "O106": [0.83, 1.09, 7.19], "O107": [2.94, 6.13, 1.34], "Ru108": [0.89, 9.26, 11.26]}}, {"charge": "0", "unpaired_electrons": 0, "carriers": "on or beside the defect", "lowest_of_the_charges_tried_at_fermi_levels": "above 2.26 eV and below 3.68 eV", "formation_energy_in_r2scan_ev": 4.11, "bonds_of_the_added_Ru": "O at 1.80, O at 1.84, O at 1.86, O at 2.01, O at 2.30 Å", "other_minima": [{"uncorrected_energy_over_this_in_hse06_ev": 0.04, "unpaired_electrons": 2}, {"uncorrected_energy_over_this_in_hse06_ev": 0.2, "unpaired_electrons": 2}, {"uncorrected_energy_over_this_in_hse06_ev": 0.45, "unpaired_electrons": 4}], "unpaired_electrons_tried_in_either_method": [0, 2, 4], "starts": {"HSE06": 6, "r²SCAN": 21}, "largest_force_ev_per_angstrom": 0.03, "relaxed_positions_of_atoms_that_moved_over_0.15_angstrom": {"Ge6": [1.55, 0.44, 5.73], "Ge9": [2.12, 6.28, 4.66], "Ge11": [11.4, 9.19, 7.78], "Ge15": [1.11, 8.75, 3.41], "Ge19": [3.34, 4.49, 0.97], "Ge20": [4.23, 5.27, 9.7], "Ge22": [4.2, 10.01, 10.65], "Ge24": [3.5, 7.52, 2.27], "Ge25": [1.89, 1.69, 0.91], "Ge29": [9.07, 1.84, 5.6], "Ge30": [6.28, 7.99, 3.25], "Ge32": [11.23, 10.12, 1.31], "Ge34": [9.32, 11.46, 7.1], "O37": [2.23, 3.29, 1.53], "O39": [2.94, 4.63, 10.7], "O40": [0.07, 10.33, 0.3], "O41": [0.05, 3.23, 8.76], "O42": [0.08, 8.98, 9.52], "O44": [10.79, 11.68, 1.89], "O46": [3.64, 6.54, 8.69], "O47": [2.17, 8.71, 1.96], "O50": [9.79, 0.24, 5.56], "O60": [4.88, 4.08, 1.62], "O61": [9.22, 0.12, 8.33], "O62": [2.65, 1.99, 9.16], "O63": [5.02, 8.31, 2.05], "O68": [2.21, 11.43, 6.47], "O71": [9.72, 9.45, 0.83], "O75": [5.55, 1.16, 1.6], "O76": [2.08, 9.43, 4.68], "O77": [9.56, 2.65, 4.17], "O79": [3.15, 0.79, 0.14], "O80": [10.79, 10.81, 7.76], "O82": [3.49, 7.12, 3.98], "O84": [0.42, 7.45, 11.56], "O85": [0.77, 6.46, 8.76], "O87": [7.82, 8.43, 2.6], "O89": [4.43, 11.21, 11.91], "O93": [0.78, 7.08, 3.84], "O94": [7.32, 1.81, 5.68], "O104": [0.08, 9.43, 6.64], "O106": [0.82, 1.09, 7.17], "Ru108": [0.89, 9.17, 11.34]}}, {"charge": "−1", "unpaired_electrons": 3, "carriers": "on or beside the defect", "lowest_of_the_charges_tried_at_fermi_levels": "above 3.68 eV", "formation_energy_in_r2scan_ev": 7.01, "correction_included_in_hse06_ev": 0.19, "bonds_of_the_added_Ru": "O at 1.90, O at 1.94, O at 1.98, O at 2.15, O at 2.46 Å", "atoms_with_most_spin": [{"atom": "Ru108", "spin": 2.4}, {"atom": "O40", "spin": 0.2, "from_the_added_atom_angstrom": 1.9, "bonds": "Ge at 1.73, Ru at 1.94 Å"}, {"atom": "O84", "spin": 0.19, "from_the_added_atom_angstrom": 1.9, "bonds": "Ge at 1.71, Ru at 1.90 Å"}], "other_minima": [{"uncorrected_energy_over_this_in_hse06_ev": 0.11, "unpaired_electrons": 1}, {"uncorrected_energy_over_this_in_hse06_ev": 0.43, "unpaired_electrons": 3}, {"uncorrected_energy_over_this_in_hse06_ev": 0.44, "unpaired_electrons": 5}], "unpaired_electrons_tried_in_either_method": [1, 3, 5], "starts": {"HSE06": 9, "r²SCAN": 23}, "largest_force_ev_per_angstrom": 0.023, "relaxed_positions_of_atoms_that_moved_over_0.15_angstrom": {"Ge2": [7.23, 8.48, 10.16], "Ge3": [-0.59, 3.14, 10.3], "Ge5": [8.99, 8.07, 1.47], "Ge6": [1.72, 0.51, 5.71], "Ge7": [5.82, 10.37, 8.46], "Ge8": [1.86, 3.47, 5.31], "Ge9": [2.27, 6.37, 4.46], "Ge11": [11.39, 9.29, 7.76], "Ge12": [0.12, 0.75, 3.09], "Ge13": [2.3, 7.05, 7.76], "Ge15": [0.94, 8.74, 3.49], "Ge16": [6.47, 1.19, 7.23], "Ge19": [3.33, 4.55, 0.85], "Ge20": [4.32, 5.34, 9.64], "Ge22": [4.42, 9.7, 11.09], "Ge23": [-0.05, 6.35, 10.03], "Ge24": [3.36, 7.77, 1.81], "Ge25": [1.95, 1.59, 0.81], "Ge27": [7.22, 5.1, 2.96], "Ge29": [9.03, 1.78, 5.59], "Ge30": [6.13, 7.96, 3.23], "Ge32": [11.19, 10.24, 1.45], "Ge33": [9.02, 1.83, 8.5], "Ge34": [9.22, 11.42, 7.02], "Ge35": [8.96, 6.17, 9.1], "O36": [11.79, 2.05, 2.55], "O37": [2.32, 3.22, 1.32], "O39": [2.95, 4.83, 10.59], "O40": [0.13, 10.6, 0.54], "O41": [-0.03, 3.08, 8.66], "O42": [0.16, 9.35, 9.5], "O43": [9.57, 2.61, 7.03], "O44": [10.78, 11.82, 2.04], "O46": [3.76, 6.62, 8.62], "O47": [1.76, 8.66, 1.92], "O48": [0.54, 1.72, -0.21], "O50": [9.83, 0.23, 5.5], "O51": [2.39, 6.32, 6.19], "O52": [7.67, 7.37, 8.89], "O53": [8.68, 7.56, -0.16], "O54": [2.48, 1.87, 4.9], "O55": [-0.23, 4.76, 10.79], "O56": [7.28, 2.07, 8.54], "O57": [10.22, 7.06, 2.18], "O58": [6.82, 3.39, 3.03], "O59": [6.73, 3.26, 11.65], "O60": [4.92, 4.13, 1.38], "O61": [8.95, 0.11, 8.16], "O62": [2.66, 2.18, 9.25], "O63": [4.99, 8.46, 2.02], "O64": [5.97, 11.76, 7.46], "O68": [2.36, 11.46, 6.39], "O69": [8.17, 10.25, 6.29], "O70": [6.0, 6.22, 3.49], "O71": [9.62, 9.64, 1.07], "O73": [4.93, 3.93, 8.85], "O74": [5.81, 9.03, 7.32], "O75": [5.5, 1.2, 1.55], "O76": [2.0, 9.5, 4.63], "O77": [9.55, 2.65, 4.2], "O78": [0.05, 12.35, 4.83], "O79": [3.15, 0.57, 0.09], "O80": [10.66, 10.86, 7.77], "O81": [10.53, 6.64, 9.67], "O82": [3.4, 7.37, 3.64], "O83": [11.14, 4.67, 3.03], "O84": [0.84, 7.28, 11.16], "O85": [0.8, 6.44, 8.47], "O86": [2.37, 4.64, 4.14], "O87": [7.73, 8.29, 2.62], "O88": [8.35, 4.9, 10.14], "O89": [4.62, 11.19, 12.03], "O90": [9.93, 2.35, 9.87], "O91": [5.74, 8.55, 11.06], "O92": [2.55, 8.76, 7.47], "O93": [0.71, 7.08, 4.01], "O94": [7.28, 1.57, 5.72], "O96": [3.02, 8.79, 11.58], "O97": [4.38, 10.34, 9.44], "O99": [-0.47, 9.68, 3.25], "O102": [6.02, 9.03, 4.6], "O103": [7.26, 10.08, 9.45], "O104": [0.07, 9.62, 6.62], "O105": [5.69, 5.86, 10.59], "O106": [1.02, 1.05, 7.2], "Ru108": [0.59, 9.14, 11.42]}}, {"charge": "−2", "unpaired_electrons": 2, "carriers": "on or beside the defect", "formation_energy_in_r2scan_ev": 11.51, "correction_included_in_hse06_ev": 0.98, "bonds_of_the_added_Ru": "O at 1.98, O at 2.02, O at 2.02, O at 2.20 Å", "atoms_with_most_spin": [{"atom": "Ru108", "spin": 1.73}], "other_minima": [{"uncorrected_energy_over_this_in_hse06_ev": 0.2, "unpaired_electrons": 2}, {"uncorrected_energy_over_this_in_hse06_ev": 0.59, "unpaired_electrons": 4}], "unpaired_electrons_tried_in_either_method": [0, 2, 4], "starts": {"HSE06": 4, "r²SCAN": 17}, "largest_force_ev_per_angstrom": 0.032, "relaxed_positions_of_atoms_that_moved_over_0.15_angstrom": {"Ge2": [7.37, 8.5, 10.18], "Ge3": [-0.58, 3.15, 10.34], "Ge5": [9.07, 8.09, 1.48], "Ge6": [1.72, 0.51, 5.75], "Ge7": [5.88, 10.33, 8.47], "Ge8": [1.87, 3.48, 5.35], "Ge9": [2.28, 6.38, 4.43], "Ge11": [11.39, 9.27, 7.73], "Ge12": [0.1, 0.73, 3.13], "Ge13": [2.28, 7.04, 7.75], "Ge15": [1.01, 8.78, 3.43], "Ge16": [6.49, 1.17, 7.27], "Ge19": [3.3, 4.53, 0.85], "Ge20": [4.3, 5.35, 9.65], "Ge22": [4.52, 9.61, 11.16], "Ge23": [0.0, 6.38, 10.09], "Ge24": [3.4, 7.74, 1.78], "Ge25": [1.93, 1.56, 0.83], "Ge29": [9.03, 1.8, 5.61], "Ge30": [6.16, 7.94, 3.22], "Ge32": [11.23, 10.28, 1.39], "Ge33": [9.04, 1.81, 8.51], "Ge35": [8.98, 6.14, 9.08], "O36": [11.79, 2.05, 2.59], "O37": [2.32, 3.19, 1.32], "O39": [2.92, 4.86, 10.59], "O40": [0.1, 10.77, 0.48], "O41": [-0.02, 3.08, 8.69], "O42": [0.15, 9.31, 9.44], "O43": [9.57, 2.62, 7.06], "O44": [10.75, 11.82, 2.1], "O46": [3.78, 6.57, 8.55], "O47": [1.89, 8.74, 1.9], "O48": [0.54, 1.71, -0.19], "O50": [9.83, 0.26, 5.47], "O51": [2.32, 6.32, 6.17], "O52": [7.7, 7.34, 8.91], "O53": [8.86, 7.57, -0.18], "O54": [2.49, 1.88, 4.95], "O55": [-0.24, 4.76, 10.82], "O56": [7.3, 2.04, 8.58], "O57": [10.29, 7.07, 2.18], "O58": [6.85, 3.39, 2.98], "O59": [6.73, 3.25, 11.6], "O60": [4.92, 4.08, 1.32], "O61": [8.96, 0.1, 8.12], "O62": [2.67, 2.18, 9.28], "O63": [5.02, 8.46, 2.03], "O64": [5.95, 11.75, 7.5], "O68": [2.34, 11.45, 6.43], "O69": [8.16, 10.29, 6.23], "O70": [6.03, 6.19, 3.46], "O71": [9.6, 9.7, 1.15], "O73": [4.95, 3.9, 8.95], "O74": [5.86, 9.02, 7.31], "O75": [5.54, 1.17, 1.55], "O76": [2.04, 9.51, 4.63], "O78": [0.04, 12.37, 4.88], "O79": [3.15, 0.56, 0.12], "O80": [10.69, 10.87, 7.68], "O81": [10.55, 6.6, 9.62], "O82": [3.45, 7.36, 3.65], "O84": [0.9, 7.26, 11.21], "O85": [0.82, 6.4, 8.49], "O86": [2.38, 4.63, 4.16], "O87": [7.79, 8.2, 2.62], "O88": [8.34, 4.87, 10.09], "O89": [4.59, 11.14, 12.07], "O90": [9.94, 2.33, 9.89], "O91": [5.98, 8.64, 11.2], "O92": [2.56, 8.75, 7.46], "O93": [0.74, 7.12, 3.94], "O94": [7.28, 1.58, 5.75], "O96": [3.2, 8.56, 11.52], "O97": [4.48, 10.24, 9.49], "O99": [-0.4, 9.73, 3.2], "O103": [7.38, 10.07, 9.39], "O104": [0.06, 9.56, 6.58], "O105": [5.68, 5.89, 10.59], "O106": [1.04, 1.06, 7.25], "O107": [2.97, 6.02, 1.6], "Ru108": [0.55, 9.19, 11.43]}}]}